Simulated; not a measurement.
{"series": "Selective deposition: H₂ [hydrogen] on what Ru(dmpd)₂ [bis(2,4-dimethylpentadienyl)ruthenium] leaves on each surface", "what_changes": "the surface", "about": "These values are gathered from the members' own records, and the series may have further members that aren't given here. A pair of members is compared in the methods that have both. The methods disagree on it if two put it in opposite orders, each by more than any stated margin, and it's otherwise too close to tell if one is within that margin. Signs are counted likewise. A percentage is null where the mean size is within the margin. Agreement between methods doesn't show that they're right.", "quantities": [{"quantity": "the whole molecule's adsorption energy, in eV", "methods_and_checks": ["Plane-wave PAW DFT on slabs in the DFT code. Learned potentials proposed the structures, r²SCAN+rVV10 converged them, and any other method is a single point on those. Energies have no zero-point terms. The fastest of the searched reactions is taken for each member, by transition-state theory at 250 °C and 10 Pa, so its sort can change along the series. No rate can exceed the gas's collisions with a site. A star marks what is bound to the surface, and an amorphous face is one small patch, whose sites may not be typical. A product can fall back until its by-product leaves, or until a further step uses it up, which is assumed to take a second. An H atom that splits off an arriving molecule on a metal is assumed not to return. This method's transition states missed our check against measurements: r²SCAN+rVV10 put 18 of 19, mostly of small molecules on silicon and metals, lower against the gas than experiments do, and was off by 0.38 eV on average (76% of their mean size, or 3.7 decades in a rate at 250 °C), and rev-vdW-DF2 by 0.30 eV (59%). A second check judged r²SCAN+rVV10's mean errors by pass marks that we fixed beforehand. Its measurements are mostly of small molecules, and its desorptions mostly of weakly bound ones, near 200 K. The 55 free-energy barriers to desorption from metals were 22% off, mostly too high, which passes, but is no better than guessing one value for all (rev-vdW-DF2 was 30% off, mostly too low, and misses). Without Au and Ag r²SCAN+rVV10's error is 32%, which would miss. The 31 on bare oxides and graphite were 18% off, which passes (rev-vdW-DF2 was 29% off, and misses). The 20 prefactors of desorption were 1.5 decades off, mostly too high, which only just passes, but is no better than guessing one value for all. The 16 free-energy barriers to a first reaction on metals were 26% off, mostly too low, which misses (rev-vdW-DF2 was 26% off, mostly too low, and misses). The 14 free-energy barriers to a layer's decomposition on metals were 51% off, mostly too high, which misses, and is no better than guessing one value for all (rev-vdW-DF2 was 50% off, and misses). The worst was four times too high, in a perfect layer that left its fragments no free site, and 3 more layers gave no value. The 10 chances that a precursor reacts at a collision were 4.2 decades off, too high in 8, which misses, and is no better than guessing one value for all (rev-vdW-DF2 was 4.0 decades off, too high in 8, and misses). About half of those references are our estimates from the dose that saturates a face, whereas the calculation is for its best site. The 12 chances that H₂ or CH₄ reacts at a collision with a metal were 1.6 decades off, too high in 12, which passes (rev-vdW-DF2 was 1.0 decades off, too high in 10, and passes). The 43 full layers' densities were 27% off, which misses. On metals the outcome was right for 42 of 43 molecules that react on heating, and 18 of 27 that leave whole, which misses. Another 5 of its slowest cases hadn't ended. No rate was checked for a precursor of Mo, Ru or Hf, on a native oxide, or for any precursor on a layer. These are calculated steps on ideal slabs, and no forecast of whether or where a film grows, even where the methods agree. A rule that we built on such steps called 22 of 50 published cases of selective deposition rightly (44%), where always saying “no selectivity” gets 25."], "members": [{"member": "AlN(0001), with NH₂ on three in four of the top Al atoms and NH₃ on the rest", "note": "The fragment is taken as given. By r²SCAN+rVV10 at 250 °C and 10 Pa it forms at 10^-20.4 s⁻¹ for each site. That first reaction has doubts of its own.", "r²SCAN+rVV10": -0.07, "rev-vdW-DF2": -0.08, "optB88-vdW": -0.11, "HSE06-D3(BJ)": -0.08}, {"member": "Cu₂O(100) with 5.6 bridging OH per nm² (a model of copper's native oxide)", "note": "The fragment is taken as given. By r²SCAN+rVV10 at 250 °C and 10 Pa it forms at 10^-2.1 s⁻¹ for each site. That first reaction has doubts of its own.", "r²SCAN+rVV10": -0.15, "rev-vdW-DF2": -0.1, "optB88-vdW": -0.06, "HSE06-D3(BJ)": -0.19}, {"member": "Si(100)-(2×1), with one H on each dimer atom", "note": "The face has rearranged under the bound molecule, in that 2 of its Ru–C bonds parted. The binding includes that, and no barrier to it was searched for. The fragment is taken as given. By r²SCAN+rVV10 at 250 °C and 10 Pa it forms at 10^-7.8 s⁻¹ for each site. That first reaction has doubts of its own. Our H-terminated Si(100) is taken to keep all its H, but a dimer's loss of H₂ costs only 2.2 eV on average in r²SCAN+rVV10. So a hot face has some bare dimers, whose reactions are left out, and can outweigh those that are given.", "r²SCAN+rVV10": -0.13, "rev-vdW-DF2": -0.07, "optB88-vdW": -0.11, "HSE06-D3(BJ)": -0.19}, {"member": "amorphous Al₂O₃ with 7.2 OH per nm²", "note": "Its cell is the wider one. The fragment is taken as given. By r²SCAN+rVV10 at 250 °C and 10 Pa it forms at 10^-3.9 s⁻¹ for each site. That first reaction has doubts of its own.", "r²SCAN+rVV10": -0.33, "rev-vdW-DF2": -0.23, "optB88-vdW": -0.22, "HSE06-D3(BJ)": -0.33}, {"member": "amorphous HfO₂ with 6.7 OH per nm²", "note": "The fragment is taken as given. By r²SCAN+rVV10 at 250 °C and 10 Pa it forms at 10^-2.3 s⁻¹ for each site. That first reaction has doubts of its own.", "r²SCAN+rVV10": -0.4, "rev-vdW-DF2": -0.33, "optB88-vdW": -0.29}, {"member": "amorphous Si₃N₄ with 4.3 NH₂ and 4.3 NH per nm²", "note": "D3's coefficients for Ru switch near these structures, by a step of about 0.13 eV for each such atom, so HSE06-D3(BJ)'s values are less sure. The fragment is taken as given. By r²SCAN+rVV10 at 250 °C and 10 Pa it forms at 10^-4.7 s⁻¹ for each site. That first reaction has doubts of its own.", "r²SCAN+rVV10": -0.18, "rev-vdW-DF2": -0.1, "optB88-vdW": -0.07, "HSE06-D3(BJ)": -0.21, "ωB97M-V": -0.22}, {"member": "amorphous Ta₂O₅ with 4.7 OH per nm²", "note": "The fragment is taken as given. By r²SCAN+rVV10 at 250 °C and 10 Pa it forms at 10^4.0 s⁻¹ for each site. That first reaction has doubts of its own.", "r²SCAN+rVV10": -0.44, "rev-vdW-DF2": -0.35, "optB88-vdW": -0.35, "HSE06-D3(BJ)": -0.43, "ωB97M-V": -0.48}, {"member": "amorphous TiO₂ with 4.1 OH per nm²", "note": "The fragment is taken as given. By r²SCAN+rVV10 at 250 °C and 10 Pa it forms at 10^2.9 s⁻¹ for each site. That first reaction has doubts of its own.", "r²SCAN+rVV10": -0.48, "optB88-vdW": -0.38, "HSE06-D3(BJ)": -0.54}, {"member": "amorphous WO₃ with 4.1 OH per nm² (a model of tungsten's native oxide)", "note": "D3's coefficients for W switch near these structures, by a step of about 0.12 eV for each such atom, so HSE06-D3(BJ)'s values are less sure. The fragment is taken as given. By r²SCAN+rVV10 at 250 °C and 10 Pa it forms at 10^4.1 s⁻¹ for each site. That first reaction has doubts of its own.", "r²SCAN+rVV10": -0.55, "rev-vdW-DF2": -0.45, "optB88-vdW": -0.41, "HSE06-D3(BJ)": -0.59}, {"member": "methylated amorphous SiO₂ (a model of SiOCH), with 2.8 Si–CH₃ and 1.4 OH per nm²", "note": "The fragment is taken as given. By r²SCAN+rVV10 at 250 °C and 10 Pa it forms at 10^-5.3 s⁻¹ for each site. That first reaction has doubts of its own.", "r²SCAN+rVV10": -0.54, "rev-vdW-DF2": -0.43, "optB88-vdW": -0.51, "HSE06-D3(BJ)": -0.54, "ωB97M-V": -0.59}, {"member": "β-Si₃N₄(0001) with 6.0 OH and 6.0 NH per nm²", "note": "The fragment is taken as given. By r²SCAN+rVV10 at 250 °C and 10 Pa it forms at 10^-3.5 s⁻¹ for each site. That first reaction has doubts of its own.", "r²SCAN+rVV10": -0.3, "rev-vdW-DF2": -0.2, "optB88-vdW": -0.18, "HSE06-D3(BJ)": -0.28, "ωB97M-V": -0.26}]}, {"quantity": "the energy of the fastest reaction's top, from the reactants, in eV", "methods_and_checks": ["Plane-wave PAW DFT on slabs in the DFT code. Learned potentials proposed the structures, r²SCAN+rVV10 converged them, and any other method is a single point on those. Energies have no zero-point terms. The fastest of the searched reactions is taken for each member, by transition-state theory at 250 °C and 10 Pa, so its sort can change along the series. No rate can exceed the gas's collisions with a site. A star marks what is bound to the surface, and an amorphous face is one small patch, whose sites may not be typical. A product can fall back until its by-product leaves, or until a further step uses it up, which is assumed to take a second. An H atom that splits off an arriving molecule on a metal is assumed not to return. This method's transition states missed our check against measurements: r²SCAN+rVV10 put 18 of 19, mostly of small molecules on silicon and metals, lower against the gas than experiments do, and was off by 0.38 eV on average (76% of their mean size, or 3.7 decades in a rate at 250 °C), and rev-vdW-DF2 by 0.30 eV (59%). A second check judged r²SCAN+rVV10's mean errors by pass marks that we fixed beforehand. Its measurements are mostly of small molecules, and its desorptions mostly of weakly bound ones, near 200 K. The 55 free-energy barriers to desorption from metals were 22% off, mostly too high, which passes, but is no better than guessing one value for all (rev-vdW-DF2 was 30% off, mostly too low, and misses). Without Au and Ag r²SCAN+rVV10's error is 32%, which would miss. The 31 on bare oxides and graphite were 18% off, which passes (rev-vdW-DF2 was 29% off, and misses). The 20 prefactors of desorption were 1.5 decades off, mostly too high, which only just passes, but is no better than guessing one value for all. The 16 free-energy barriers to a first reaction on metals were 26% off, mostly too low, which misses (rev-vdW-DF2 was 26% off, mostly too low, and misses). The 14 free-energy barriers to a layer's decomposition on metals were 51% off, mostly too high, which misses, and is no better than guessing one value for all (rev-vdW-DF2 was 50% off, and misses). The worst was four times too high, in a perfect layer that left its fragments no free site, and 3 more layers gave no value. The 10 chances that a precursor reacts at a collision were 4.2 decades off, too high in 8, which misses, and is no better than guessing one value for all (rev-vdW-DF2 was 4.0 decades off, too high in 8, and misses). About half of those references are our estimates from the dose that saturates a face, whereas the calculation is for its best site. The 12 chances that H₂ or CH₄ reacts at a collision with a metal were 1.6 decades off, too high in 12, which passes (rev-vdW-DF2 was 1.0 decades off, too high in 10, and passes). The 43 full layers' densities were 27% off, which misses. On metals the outcome was right for 42 of 43 molecules that react on heating, and 18 of 27 that leave whole, which misses. Another 5 of its slowest cases hadn't ended. No rate was checked for a precursor of Mo, Ru or Hf, on a native oxide, or for any precursor on a layer. These are calculated steps on ideal slabs, and no forecast of whether or where a film grows, even where the methods agree. A rule that we built on such steps called 22 of 50 published cases of selective deposition rightly (44%), where always saying “no selectivity” gets 25."], "members": [{"member": "AlN(0001), with NH₂ on three in four of the top Al atoms and NH₃ on the rest", "note": "Ru(dmpd)* + H₂ → RuH* + Hdmpd. Its saddle is very loose, or another motion's. In r²SCAN+rVV10 its products lie 1.78 eV above that top, which can matter more to its rate. The fragment is taken as given. By r²SCAN+rVV10 at 250 °C and 10 Pa it forms at 10^-20.4 s⁻¹ for each site. That first reaction has doubts of its own.", "r²SCAN+rVV10": 1.35, "rev-vdW-DF2": 1.37, "optB88-vdW": 1.28, "HSE06-D3(BJ)": 1.27}, {"member": "Cu₂O(100) with 5.6 bridging OH per nm² (a model of copper's native oxide)", "note": "Ru(dmpd)* + H₂ → RuH(dmpd)* + H*, with that H on an atom that held the fragment. Its top is the highest structure on the lowest way through all that DFT's search calculated, and may be no true saddle. A stretch of that way, between two like minima, has no located saddle, and a higher one may lie there. Its top has no imaginary vibration among the atoms that were moved, so it's very flat, or needs more of the face to move. Where a top has no imaginary vibration, its softest one is taken as the reaction's. Another reaction is quicker, but mostly turns back (Ru(dmpd)* + H₂ → RuH* + Hdmpd). The fragment is taken as given. By r²SCAN+rVV10 at 250 °C and 10 Pa it forms at 10^-2.1 s⁻¹ for each site. That first reaction has doubts of its own.", "r²SCAN+rVV10": 0.71, "rev-vdW-DF2": 0.76, "optB88-vdW": 0.79, "HSE06-D3(BJ)": 0.71}, {"member": "Si(100)-(2×1), with one H on each dimer atom", "note": "RuH(dmpd)* + H₂ → RuH₂* + Hdmpd. A stretch of its way has no located saddle, and a higher one may lie there. In r²SCAN+rVV10 its products lie 0.78 eV above that top, which can matter more to its rate. The face has rearranged under the bound molecule, in that 2 of its Ru–C bonds parted. The binding includes that, and no barrier to it was searched for. The fragment is taken as given. By r²SCAN+rVV10 at 250 °C and 10 Pa it forms at 10^-7.8 s⁻¹ for each site. That first reaction has doubts of its own. Our H-terminated Si(100) is taken to keep all its H, but a dimer's loss of H₂ costs only 2.2 eV on average in r²SCAN+rVV10. So a hot face has some bare dimers, whose reactions are left out, and can outweigh those that are given.", "r²SCAN+rVV10": 0.94, "rev-vdW-DF2": 0.91, "HSE06-D3(BJ)": 0.96}, {"member": "amorphous Al₂O₃ with 7.2 OH per nm²", "note": "Ru(dmpd)* + H₂ → RuH* + Hdmpd. One of its bonds parts where no saddle was located, so its saddle is that of another stage. The bound molecule, or a like form of it, lies on its path, past a saddle at +0.03 eV in r²SCAN+rVV10. That saddle counts in the rate from the gas and in desorption, though another way in might be lower. The top that is given is the highest after it, and its vibrations are estimated. In r²SCAN+rVV10 its products lie 3.69 eV above that top, which can matter more to its rate. Its cell is the wider one. The fragment is taken as given. By r²SCAN+rVV10 at 250 °C and 10 Pa it forms at 10^-3.9 s⁻¹ for each site. That first reaction has doubts of its own.", "r²SCAN+rVV10": -0.22, "rev-vdW-DF2": -0.12, "optB88-vdW": -0.11, "HSE06-D3(BJ)": -0.17, "ωB97M-V": -0.15}, {"member": "amorphous HfO₂ with 6.7 OH per nm²", "note": "Ru(dmpd)* + H₂ → RuH* + Hdmpd. In r²SCAN+rVV10 its products lie 3.39 eV above that top, which can matter more to its rate. The fragment is taken as given. By r²SCAN+rVV10 at 250 °C and 10 Pa it forms at 10^-2.3 s⁻¹ for each site. That first reaction has doubts of its own.", "r²SCAN+rVV10": -0.03, "rev-vdW-DF2": 0.0, "optB88-vdW": 0.03, "HSE06-D3(BJ)": 0.02, "ωB97M-V": 0.01}, {"member": "amorphous Si₃N₄ with 4.3 NH₂ and 4.3 NH per nm²", "note": "Ru(dmpd)* + H₂ → RuH(dmpd)* + H*, with that H on an atom that held the fragment. D3's coefficients for Ru switch near these structures, by a step of about 0.13 eV for each such atom, so HSE06-D3(BJ)'s values are less sure. The fragment is taken as given. By r²SCAN+rVV10 at 250 °C and 10 Pa it forms at 10^-4.7 s⁻¹ for each site. That first reaction has doubts of its own.", "r²SCAN+rVV10": 0.35, "rev-vdW-DF2": 0.43, "optB88-vdW": 0.49, "HSE06-D3(BJ)": 0.27, "ωB97M-V": 0.32}, {"member": "amorphous Ta₂O₅ with 4.7 OH per nm²", "note": "Ru(dmpd)* + H₂ → RuH* + Hdmpd. One of its bonds parts where no saddle was located, so its saddle is that of another stage. In r²SCAN+rVV10 its products lie 3.18 eV above that top, which can matter more to its rate. The fragment is taken as given. By r²SCAN+rVV10 at 250 °C and 10 Pa it forms at 10^4.0 s⁻¹ for each site. That first reaction has doubts of its own.", "r²SCAN+rVV10": -0.21, "rev-vdW-DF2": -0.13, "optB88-vdW": -0.11, "HSE06-D3(BJ)": -0.17, "ωB97M-V": -0.19}, {"member": "amorphous TiO₂ with 4.1 OH per nm²", "note": "Ru(dmpd)* + H₂ → RuH(dmpd)* + H*, with that H on an atom that held the fragment. Another reaction is quicker, but mostly turns back (Ru(dmpd)* + H₂ → RuH* + Hdmpd). The fragment is taken as given. By r²SCAN+rVV10 at 250 °C and 10 Pa it forms at 10^2.9 s⁻¹ for each site. That first reaction has doubts of its own.", "r²SCAN+rVV10": 0.1, "rev-vdW-DF2": 0.18, "optB88-vdW": 0.21, "HSE06-D3(BJ)": 0.07}, {"member": "amorphous WO₃ with 4.1 OH per nm² (a model of tungsten's native oxide)", "note": "Ru(dmpd)* + H₂ → RuH* + Hdmpd. In r²SCAN+rVV10 its products lie 3.67 eV above that top, which can matter more to its rate. D3's coefficients for W switch near these structures, by a step of about 0.12 eV for each such atom, so HSE06-D3(BJ)'s values are less sure. The fragment is taken as given. By r²SCAN+rVV10 at 250 °C and 10 Pa it forms at 10^4.1 s⁻¹ for each site. That first reaction has doubts of its own.", "r²SCAN+rVV10": -0.2, "rev-vdW-DF2": -0.12, "optB88-vdW": -0.06, "HSE06-D3(BJ)": -0.19}, {"member": "methylated amorphous SiO₂ (a model of SiOCH), with 2.8 Si–CH₃ and 1.4 OH per nm²", "note": "Ru(dmpd)* + H₂ → RuH* + Hdmpd. The total spin changes on its way, and that crossing wasn't calculated. In r²SCAN+rVV10 its products lie 3.36 eV above that top, which can matter more to its rate. The fragment is taken as given. By r²SCAN+rVV10 at 250 °C and 10 Pa it forms at 10^-5.3 s⁻¹ for each site. That first reaction has doubts of its own.", "r²SCAN+rVV10": -0.27, "rev-vdW-DF2": -0.16, "optB88-vdW": -0.18, "HSE06-D3(BJ)": -0.19, "ωB97M-V": -0.16}, {"member": "β-Si₃N₄(0001) with 6.0 OH and 6.0 NH per nm²", "note": "Ru(dmpd)* + H₂ → RuH* + Hdmpd. The total spin changes on its way, and that crossing wasn't calculated. The bound molecule, or a like form of it, lies on its path, past a saddle at +0.13 eV in r²SCAN+rVV10. That saddle counts in the rate from the gas and in desorption, though another way in might be lower. The top that is given is the highest after it, and its vibrations are estimated. In r²SCAN+rVV10 its products lie 2.69 eV above that top, which can matter more to its rate. The fragment is taken as given. By r²SCAN+rVV10 at 250 °C and 10 Pa it forms at 10^-3.5 s⁻¹ for each site. That first reaction has doubts of its own.", "r²SCAN+rVV10": -0.01, "rev-vdW-DF2": 0.05, "optB88-vdW": 0.1, "HSE06-D3(BJ)": 0.0, "ωB97M-V": 0.13}]}, {"quantity": "the fastest reaction's barrier from the bound molecule, in eV"}]}